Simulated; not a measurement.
{"formula": "Ca2Os2I", "space_group": "P6_3/mmc", "property": "Mössbauer parameters", "of": {"nucleus": "189Os"}, "method": {"name": "r²SCAN+rVV10", "program": "dft", "known_error": "These runs use's own PAW data, which differ from the ground state's."}, "notes": ["The parameters are for atoms at rest. Velocities are for the γ ray of 36.2 keV. The coupling is eQVzz, for the ground level's tabulated quadrupole moment Q of +860 mb (Stone, IAEA, INDC(NDS)-0833, 2021).", "The isomer shift is against a source of ¹⁸⁹Ir, from the density at the nucleus by a straight line that is fitted to the measured shifts of 5 sites. So few sites, none of them in an alloy, make the known error itself unsure, and three of them are complex ions, which we calculated in salts of our own choice. We haven't compared this nucleus's calculated couplings with measured ones.", "Spin–orbit coupling is left out, which can move the gradients at and beside Os and I. In our tests it moved some heavy elements' by next to nothing, and Bi's in Bi₂Se₃ by over half."], "values": {"sites": {"Os": {"isomer_shift_mm_per_s": -2.74, "quadrupole_coupling_mm_per_s": 6.18, "Vzz_1e21_V_per_m2": 8.67, "asymmetry": 0, "Vzz_axis": "along c"}}}, "structure": {"cell": {"a": 4.127, "c": 17.846}, "sites": [["Ca", "4e", 0, 0, 0.1179], ["Os", "4f", "1/3", "2/3", 0.508], ["I", "2c", "1/3", "2/3", 0.25]], "relaxed_in": "r²SCAN+rVV10", "starting_structure": "a calculated one, made by putting other elements into a structure from the Materials Project or the Crystallography Open Database and relaxing it with the learned potential PET-OMat"}, "ground_state": {"method": "r²SCAN+rVV10", "program": "dft", "energy_above_hull_meV_per_atom": 0, "magnetic_order": "none"}, "notes_on_the_results": {"notes": ["By Löwdin's projections in the DFT code, Os's d orbitals hold 6.94 electrons, and dxy + dx²−y² − (dxz + dyz)/2 − dz² is −0.11, with z along the axis of Vzz. These counts move charge from anions to cations, so they compare only between sites with like neighbours, and to about 0.03 electron. A positive imbalance makes Vzz more positive, but uneven p orbitals, which aren't counted, often outweigh it."]}, "run_times": {"this_property": ["r²SCAN+rVV10 single point with electric field gradients (10 atoms, 2,000 k-points): 1.8 min on 4 vCPUs (Intel Xeon).", "r²SCAN+rVV10 single point with electric field gradients on a coarser k-mesh as a check (10 atoms, 1,024 k-points): 52 s on 4 vCPUs (Intel Xeon).", "r²SCAN+rVV10 single point (10 atoms, 432 k-points): 40 s on 4 vCPUs (Intel Xeon).", "Together these used 13 vCPU-minutes."]}}